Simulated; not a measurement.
{"material": "amorphous SiO₂/largely crystalline HfO₂ with an oxide layer of 75% Sr and 25% Zr", "family": "dipole layers between amorphous silica and largely crystalline hafnia", "design": {"dopant": "Sr", "codopant": "Zr", "share": 25}, "added_cations_1e14_per_cm2": {"Sr": 5.44, "Zr": 1.81}, "method": "Learned potentials made this structure. NEP89 quenched the two films, and PET-MAD relaxed them, and then, with every mass set to 25 u, melted the middle of the stack at 5000 K, held it at 3200 K for 4.5 ps, cooled it to 1400 K in 9 ps and then to 100 K, and relaxed it. r²SCAN at 500 eV (PAW, Γ point, dipole correction) then relaxed it for up to 12 steps, towards 0.12 eV/Å. Atoms tagged 0 stayed where the potentials put them, and those tagged 2 moved as one body. The undoped stacks' and crystalline oxides' values were calculated beforehand in the DFT code, with the same PAW files. A threshold shift is the vacuum step of a blank, which is the same stack with a layer of HfO₂, less this stack's.", "check_against_measurements": "This method missed its check: for six elements, differences between mean shifts were 0.32 V off, where 0.25 was allowed and predicting no change gives 0.44. That supports a large change's direction, and not its size. The other quantities are unchecked. Measured with Sr alone, in other stacks: the most negative of five caps of unknown dose (Kirsch et al., Applied Physics Letters, 2008), whose shifts were 0.25 to 0.6 V in size (Sivasubramani et al., VLSI Symposium 2007). No measured shift was compared for Zr.", "limits": "There is no silicon channel, gate metal or fixed charge, and the layer was put at the interface by hand. The potentials have no explicit long-range electrostatics. PET-MAD's energies favour large dipoles more than r²SCAN's do, so it probably exaggerates differences between layers. The slab's free faces can set its gap. The melt's height is fixed by an assumed volume for each oxide, which the added thickness mostly repeats.", "note": "This is one small glass. Its step scatters from glass to glass by 0.6 to 1.2 V, depending on the layer, so only the mean of many is a prediction. A state's shares are as the DFT code divides it among the atoms, and another division would give other shares.", "zero_of_the_shifts": "The blank only adds HfO₂ to HfO₂, which should shift nothing, yet its vacuum step lies 0.26 ± 0.05 V from that of the stack with no layer, for an unknown cause. So the zero of these shifts is unsure by about that much, and those from the blank were mostly more negative than the measured ones.", "threshold_shift_of_all_cells_V": {"mean": -1.057, "standard_error": 0.075, "cells": 128, "mean_from_the_stack_with_no_layer": -0.793}, "r2SCAN": {"vacuum_step_hafnia_less_silica_eV": 0.37, "slab_gap_eV": 3.29, "highest_filled_state_shares": {"O": 0.95, "Si": 0.0, "Hf": 0.04, "Zr": 0.0, "Sr": 0.0}, "lowest_empty_state_shares": {"O": 0.6, "Si": 0.39, "Hf": 0.0, "Zr": 0.0, "Sr": 0.01}, "threshold_shift_V": -1.665, "largest_force_left_eV_per_angstrom": 0.086, "dopants": {"Sr": {"effective_coordination_number": 5.79, "oxygen_bond_angstrom": 2.541, "share_of_its_oxygens_on_Si": 0.54, "share_of_its_oxygens_on_Hf": 0.5}, "Zr": {"effective_coordination_number": 5.34, "oxygen_bond_angstrom": 2.081, "share_of_its_oxygens_on_Si": 0.55, "share_of_its_oxygens_on_Hf": 0.55}}, "Si_O_Si_bridges": 41, "oxygens_on_one_Si": 13, "O_O_bonds": 0}, "structure_from_the_learned_potentials": {"cell_angstrom": [10.5, 10.5, 29.0], "elements": "O O Si O O O O Si O O O Si O O O Si O Si Si O O O O O O O Si O Si Si O O O Si O O Si O Si O Si O O O O Si O O Si O Si O O O O Si O O Si O O Si Si O O Si Si O Si Si O O O O Hf O O O O O O O O O Hf Hf O Hf Hf O O Hf O Hf O O O Hf O Hf Hf O O O O O O Hf Hf O O O Hf Hf O O Hf O Hf O O Hf O O O Hf O O O O Hf Hf O Hf O O O Hf O O O O Hf Hf O Zr O O O O O O Sr Sr Zr O Sr Sr O Sr Sr O", "tags": "100010011000011001001011001001101010111110011001111100111000010011110011221211122212221211122112112121212221221112121211222212211112221121112121111111111111111111", "positions_angstrom": [[5.079, 0.697, 9.557], [10.329, 9.98, 5.417], [3.38, 1.358, 6.12], [6.757, 5.049, 8.314], [0.481, 9.222, 10.031], [6.169, 8.656, 5.617], [4.841, 9.188, 7.799], [2.77, 1.938, 12.906], [2.859, 0.841, 11.656], [3.032, 5.545, 5.192], [8.821, 7.913, 5.493], [7.364, 7.682, 6.16], [7.902, 3.769, 6.345], [8.82, 7.738, 10.324], [4.697, 4.047, 14.61], [0.332, 0.782, 6.235], [10.494, 8.426, 7.525], [4.884, 1.98, 8.583], [10.331, 9.633, 8.614], [9.469, 2.91, 8.341], [7.904, 4.014, 13.182], [4.723, 3.605, 8.941], [3.481, 6.04, 13.244], [6.506, 2.301, 8.266], [10.488, 4.592, 6.637], [1.016, 7.548, 5.226], [10.253, 3.516, 9.611], [3.54, 8.05, 5.854], [9.413, 3.357, 6.78], [5.579, 1.021, 13.239], [9.267, 10.384, 14.863], [0.295, 0.471, 7.839], [10.137, 3.154, 11.084], [10.304, 8.426, 5.895], [3.064, 8.851, 12.796], [1.853, 0.997, 5.8], [10.177, 8.333, 11.181], [4.059, 1.386, 13.798], [4.18, 4.554, 13.183], [6.068, 6.713, 14.776], [9.32, 9.096, 13.906], [9.912, 2.078, 5.913], [6.963, 6.157, 5.856], [7.152, 3.775, 10.527], [0.818, 4.62, 9.127], [3.625, 4.202, 5.958], [1.872, 6.428, 7.357], [0.64, 7.302, 11.939], [7.872, 8.504, 9.195], [3.903, 9.113, 10.373], [6.364, 3.724, 9.13], [7.841, 8.363, 13.884], [3.558, 1.579, 7.727], [3.666, 2.724, 5.268], [5.516, 4.806, 12.216], [5.069, 9.59, 9.344], [3.168, 3.466, 12.458], [4.324, 0.111, 5.653], [2.386, 6.914, 5.874], [5.187, 4.408, 6.325], [7.48, 7.823, 7.76], [7.174, 7.749, 15.283], [4.714, 9.126, 6.198], [2.556, 3.998, 7.181], [6.43, 8.848, 9.892], [6.763, 3.698, 12.131], [3.655, 9.929, 11.782], [1.424, 1.91, 13.729], [6.7, 4.818, 6.702], [1.29, 4.928, 7.593], [6.506, 7.09, 19.34], [8.721, 9.844, 8.858], [6.331, 5.69, 23.744], [1.081, 8.444, 21.983], [2.502, 3.125, 18.602], [1.073, 5.716, 21.792], [1.01, 7.089, 17.52], [9.339, 2.051, 16.413], [6.299, 4.61, 20.191], [4.585, 8.446, 21.972], [4.583, 0.471, 21.787], [6.331, 0.44, 23.739], [6.591, 8.966, 16.158], [2.828, 5.691, 23.738], [9.834, 9.564, 22.281], [8.079, 1.727, 23.376], [2.68, 1.681, 20.015], [8.08, 6.976, 23.374], [1.182, 0.32, 19.618], [0.658, 2.029, 18.544], [2.548, 2.848, 16.629], [4.581, 1.728, 23.37], [4.58, 3.194, 21.981], [4.457, 0.655, 19.721], [7.916, 4.67, 18.077], [9.831, 8.129, 23.808], [1.132, 5.743, 14.645], [7.982, 0.576, 19.733], [6.329, 8.131, 23.795], [4.586, 5.989, 19.482], [4.581, 6.981, 23.365], [6.104, 2.208, 12.286], [6.329, 2.881, 23.805], [1.034, 4.598, 18.14], [1.077, 3.192, 21.98], [9.828, 5.687, 23.744], [8.087, 8.441, 21.983], [10.337, 6.478, 16.041], [9.826, 4.31, 22.274], [9.827, 2.879, 23.801], [6.282, 9.716, 20.057], [9.806, 4.506, 20.089], [8.139, 5.873, 19.705], [2.827, 4.312, 22.274], [9.809, 10.149, 20.109], [2.834, 8.13, 23.795], [2.689, 8.312, 17.653], [9.834, 0.438, 23.753], [9.722, 3.485, 17.917], [2.729, 7.037, 19.382], [2.828, 2.88, 23.801], [2.834, 9.563, 22.27], [8.086, 0.465, 21.796], [4.582, 5.716, 21.788], [9.718, 7.031, 19.514], [1.079, 1.727, 23.373], [2.835, 0.439, 23.737], [1.61, 9.997, 17.792], [4.566, 7.403, 17.766], [6.24, 1.716, 20.034], [6.334, 3.211, 18.661], [6.331, 4.312, 22.275], [8.077, 3.187, 21.981], [1.078, 6.978, 23.372], [8.368, 2.334, 18.952], [4.519, 10.016, 17.974], [8.078, 5.715, 21.792], [0.944, 6.014, 19.576], [2.907, 4.58, 20.078], [2.86, 9.702, 20.165], [1.076, 0.469, 21.792], [8.366, 7.002, 16.094], [6.337, 9.563, 22.27], [6.091, 8.752, 18.168], [9.695, 4.609, 16.099], [1.903, 7.408, 13.72], [10.466, 8.092, 14.541], [4.839, 4.719, 17.997], [6.474, 0.787, 14.525], [5.228, 10.186, 12.33], [9.629, 9.373, 12.328], [7.718, 10.25, 17.908], [3.345, 5.343, 16.095], [5.53, 7.487, 12.59], [7.83, 0.786, 16.144], [2.657, 7.961, 15.606], [0.918, 0.992, 15.977], [7.12, 4.595, 15.556], [4.458, 2.269, 18.449], [10.364, 3.792, 13.54], [4.456, 1.516, 16.193], [6.639, 2.374, 16.751]]}, "structure_after_r2SCAN": {"cell_angstrom": [10.5, 10.5, 29.0], "elements": "O O Si O O O O Si O O O Si O O O Si O Si Si O O O O O O O Si O Si Si O O O Si O O Si O Si O Si O O O O Si O O Si O Si O O O O Si O O Si O O Si Si O O Si Si O Si Si O O O O Hf O O O O O O O O O Hf Hf O Hf Hf O O Hf O Hf O O O Hf O Hf Hf O O O O O O Hf Hf O O O Hf Hf O O Hf O Hf O O Hf O O O Hf O O O O Hf Hf O Hf O O O Hf O O O O Hf Hf O Zr O O O O O O Sr Sr Zr O Sr Sr O Sr Sr O", "tags": "100010011000011001001011001001101010111110011001111100111000010011110011221211122212221211122112112121212221221112121211222212211112221121112121111111111111111111", "positions_angstrom": [[4.983, 0.683, 9.58], [10.329, 9.98, 5.417], [3.38, 1.358, 6.12], [6.757, 5.049, 8.314], [0.395, 9.198, 10.052], [6.169, 8.656, 5.617], [4.841, 9.188, 7.799], [2.356, 1.7, 12.664], [2.469, 0.587, 11.426], [3.032, 5.545, 5.192], [8.821, 7.913, 5.493], [7.364, 7.682, 6.16], [7.902, 3.769, 6.345], [8.726, 7.675, 10.193], [4.189, 3.774, 14.432], [0.332, 0.782, 6.235], [10.494, 8.426, 7.525], [4.859, 1.972, 8.616], [10.331, 9.633, 8.614], [9.469, 2.91, 8.341], [7.479, 3.79, 13.186], [4.723, 3.605, 8.941], [3.033, 5.784, 13.08], [6.478, 2.268, 8.268], [10.488, 4.592, 6.637], [1.016, 7.548, 5.226], [10.238, 3.518, 9.626], [3.54, 8.05, 5.854], [9.413, 3.357, 6.78], [5.204, 0.837, 13.025], [8.746, 10.151, 14.745], [0.295, 0.471, 7.839], [10.037, 3.161, 11.084], [10.304, 8.426, 5.895], [2.754, 8.591, 12.597], [1.853, 0.997, 5.8], [9.988, 8.277, 11.116], [3.67, 1.183, 13.532], [3.73, 4.305, 12.998], [5.647, 6.435, 14.49], [8.856, 8.896, 13.755], [9.912, 2.078, 5.913], [6.963, 6.157, 5.856], [7.02, 3.739, 10.554], [0.824, 4.589, 9.118], [3.625, 4.202, 5.958], [1.872, 6.428, 7.357], [0.371, 7.175, 11.825], [7.811, 8.55, 9.168], [3.722, 8.983, 10.179], [6.349, 3.71, 9.114], [7.382, 8.161, 13.655], [3.558, 1.579, 7.727], [3.666, 2.724, 5.268], [5.108, 4.571, 12.076], [4.986, 9.579, 9.353], [2.759, 3.225, 12.201], [4.324, 0.111, 5.653], [2.386, 6.914, 5.874], [5.187, 4.408, 6.325], [7.48, 7.823, 7.76], [6.666, 7.54, 15.04], [4.714, 9.126, 6.198], [2.556, 3.998, 7.181], [6.375, 8.889, 9.87], [6.402, 3.52, 12.071], [3.313, 9.707, 11.612], [1.03, 1.624, 13.513], [6.7, 4.818, 6.702], [1.29, 4.928, 7.593], [5.886, 6.814, 19.072], [8.705, 9.859, 8.817], [5.653, 5.385, 23.476], [0.403, 8.139, 21.715], [1.89, 2.848, 18.355], [0.394, 5.411, 21.524], [0.437, 6.878, 17.388], [8.797, 1.939, 16.067], [5.641, 4.335, 19.937], [3.906, 8.141, 21.703], [3.905, 0.166, 21.518], [5.653, 0.135, 23.471], [5.896, 8.677, 15.871], [2.15, 5.386, 23.47], [9.155, 9.259, 22.013], [7.401, 1.422, 23.108], [2.039, 1.389, 19.76], [7.402, 6.67, 23.105], [0.502, 0.076, 19.355], [0.023, 1.782, 18.282], [1.943, 2.603, 16.37], [3.903, 1.423, 23.102], [3.901, 2.889, 21.713], [3.812, 0.36, 19.46], [7.266, 4.379, 17.848], [9.152, 7.823, 23.54], [0.649, 5.538, 14.501], [7.319, 0.268, 19.47], [5.65, 7.826, 23.527], [3.96, 5.697, 19.272], [3.902, 6.676, 23.097], [5.769, 2.015, 12.074], [5.65, 2.576, 23.537], [0.443, 4.344, 17.91], [0.398, 2.886, 21.712], [9.15, 5.382, 23.476], [7.408, 8.136, 21.715], [9.822, 6.325, 15.864], [9.148, 4.005, 22.005], [9.149, 2.574, 23.533], [5.602, 9.426, 19.769], [9.148, 4.2, 19.799], [7.488, 5.607, 19.458], [2.149, 4.007, 22.005], [9.142, 9.873, 19.836], [2.156, 7.825, 23.526], [2.1, 8.115, 17.609], [9.156, 0.133, 23.484], [9.116, 3.27, 17.711], [2.116, 6.762, 19.255], [2.15, 2.575, 23.532], [2.156, 9.258, 22.001], [7.408, 0.16, 21.527], [3.904, 5.41, 21.52], [9.079, 6.734, 19.284], [0.401, 1.422, 23.104], [2.157, 0.134, 23.469], [0.925, 9.759, 17.545], [3.917, 7.091, 17.567], [5.604, 1.432, 19.793], [5.692, 2.92, 18.433], [5.652, 4.007, 22.007], [7.399, 2.882, 21.713], [0.399, 6.672, 23.104], [7.746, 1.979, 18.607], [3.846, 9.706, 17.703], [7.4, 5.41, 21.523], [0.323, 5.739, 19.355], [2.262, 4.281, 19.831], [2.179, 9.39, 19.838], [0.398, 0.164, 21.523], [7.857, 6.894, 15.93], [5.659, 9.258, 22.002], [5.446, 8.46, 17.881], [9.127, 4.486, 15.945], [1.499, 7.19, 13.623], [9.992, 7.885, 14.367], [4.19, 4.416, 17.786], [6.065, 0.597, 14.321], [4.882, 9.995, 12.14], [9.31, 9.27, 12.227], [7.068, 9.946, 17.632], [2.81, 5.112, 15.908], [5.055, 7.221, 12.377], [7.304, 0.638, 15.979], [2.109, 7.753, 15.472], [0.354, 0.728, 15.75], [6.583, 4.38, 15.423], [3.83, 1.962, 18.196], [9.902, 3.503, 13.632], [3.874, 1.282, 15.926], [6.016, 2.147, 16.519]]}, "run_times": ["melt and quench of 2 cells with the learned potential PET-MAD, 64 runs (162 atoms): 3,407 to 6,170 s each on 4 vCPUs (AMD EPYC).", "r²SCAN relaxation, 128 runs (162 atoms): 111 to 1,262 s each on 16 vCPUs (AMD EPYC, Intel Xeon).", "HSE06 single point, 4 runs (162 atoms): 439 to 702 s each on 16 vCPUs (AMD EPYC)."]}